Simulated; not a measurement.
{"material": "amorphous Al₂Si₂O₇ on GaN", "family": "amorphous insulators on GaN and silicon carbide", "design": {"channel": "GaN", "host": "Si", "guest": "Al", "share": 0.5, "nitrogen": 0}, "what": "one periodic stack of amorphous Al₂Si₂O₇ and GaN(0001), with two interfaces", "formula": "Al22Ga120H18N120O86Si22", "method": "Quenched from the melt with the learned potential PET-MAD, and partly relaxed in r²SCAN with the channel's inner planes held. The barriers use this stack's line-up, HSE06 edges for the channel, and dielectric-dependent PBE0 edges for the vibrating glass. The channel is two mirrored halves, whose backs are capped with hydrogen and face each other across a gap.", "check_against_measurements": {"summary": "Barriers for holes were compared with 18 photoemission values from three groups, mostly of simple oxides on GaN. A change of insulator within one group's values was 0.63 eV off, against 1.03 eV for predicting no change, but among the metal oxides alone it was hardly better than predicting no change. Barriers for electrons failed the same check (1.6 eV off, no better than no change), and oxynitrides, the interface's own dipole and the other properties are unchecked.", "properties": {"barrier for holes": {"bar": "missed, with an error in a change of 0.63 eV, where 0.5 was allowed and predicting no change gives 1.03", "least_change_taken_as_resolved": "0.65 eV"}}, "failed": {"barrier for electrons": "an error in a change of 1.63 eV, against a bar of 0.50 and 1.60 for predicting no change"}}, "known_limit": "Against 12 measured cases on GaN and SiC, ten of this method's conduction edges were within about 0.8 eV, as often high as low. MgO's was about 3 eV too low, and that of an oxide of Al and Ti 1.5 eV too high. So a change in the barrier for electrons between insulators was no better than predicting none.", "caveats": ["By our own rule, a cell is partly crystallised if its cations' strongest Bragg peak is over half a perfect crystal's. Glassy ones have 0.15 to 0.4 of it, and some lie between.", "The hybrid's gaps of these glasses can miss those of real films by about 2 eV either way. Silica's is 9.9 eV against a measured 8.9 (Afanas'ev and Stesmans, 2000), and MgO's barriers on GaN are 2.3 eV for holes and 0.1 for electrons, against a measured 1.2 and 2.8 (Supardan and colleagues, 2019)."], "against_photoemission": "This very pair wasn't compared. In the check's Al₂O₃ on GaN, the insulator's conduction edge over the channel's valence edge is 0.13 eV above the median of 3 series of measurements (whose values span 0.8 eV), and the barrier for holes is within 0.1 eV of the median of 2 series of measurements (whose values span 0.8 eV). In the check's Al₀.₆₄Ti₀.₃₆O₁.₆₈ on GaN, the insulator's conduction edge over the channel's valence edge is 1.55 eV above one group's measured value, and the barrier for holes is 0.66 eV above one group's measured value. In the check's SiO₂ on GaN, the barrier for holes is within 0.1 eV of the median of 2 series of measurements (whose values span 1.2 eV). This design may miss by another amount.", "quench_ps": 13.8, "partly_crystallised": false, "strongest_bragg_peak_of_the_cations": 0.219, "barriers_ev": {"electrons": 3.172, "holes": 2.228}, "r2scan_gap_at_one_k_point_ev": 2.397, "largest_force_left_ev_angstrom": 0.123, "structure_from_learned_potential": {"lattice_angstrom": [[9.567, 5.524, 0.0], [-9.567, 5.524, 0.0], [0.0, 0.0, 48.644]], "sites_fractional": [["Ga", 0.9896, 0.4937, 0.5757], ["Ga", 0.1609, 0.8235, 0.5786], ["Ga", 0.9959, 0.991, 0.5754], ["Ga", 0.1639, 0.3279, 0.5753], ["Ga", 0.3237, 0.6565, 0.5779], ["Ga", 0.3313, 0.1636, 0.5761], ["Ga", 0.4957, 0.4952, 0.5746], ["Ga", 0.6535, 0.821, 0.5792], ["Ga", 0.5029, 0.0006, 0.5762], ["Ga", 0.6628, 0.3339, 0.5738], ["Ga", 0.827, 0.6636, 0.5774], ["Ga", 0.8305, 0.1597, 0.5765], ["N", 0.1611, 0.6599, 0.5642], ["N", 0.3295, 0.9927, 0.5652], ["N", 0.1616, 0.1596, 0.563], ["N", 0.3287, 0.4958, 0.5633], ["N", 0.49, 0.8251, 0.5643], ["N", 0.4935, 0.3295, 0.5611], ["N", 0.6604, 0.6623, 0.5634], ["N", 0.8244, 0.9889, 0.5652], ["N", 0.6704, 0.1696, 0.5624], ["N", 0.8304, 0.5016, 0.5625], ["N", 0.0001, 0.8294, 0.5633], ["N", 0.997, 0.3294, 0.5633], ["Ga", 0.1665, 0.6664, 0.5238], ["Ga", 0.3326, 0.9986, 0.5241], ["Ga", 0.1665, 0.1658, 0.5231], ["Ga", 0.333, 0.5001, 0.5232], ["Ga", 0.4987, 0.8317, 0.524], ["Ga", 0.4991, 0.333, 0.5222], ["Ga", 0.6664, 0.6666, 0.5235], ["Ga", 0.8315, 0.9979, 0.5239], ["Ga", 0.6675, 0.1673, 0.5228], ["Ga", 0.8332, 0.5011, 0.523], ["Ga", 0.0004, 0.8325, 0.5235], ["Ga", 0.9996, 0.333, 0.5233], ["N", 0.0, 0.5, 0.5102], ["N", 0.1667, 0.8333, 0.5102], ["N", 0.0, 0.0, 0.5102], ["N", 0.1667, 0.3333, 0.5102], ["N", 0.3333, 0.6667, 0.5102], ["N", 0.3333, 0.1667, 0.5102], ["N", 0.5, 0.5, 0.5102], ["N", 0.6667, 0.8333, 0.5102], ["N", 0.5, 0.0, 0.5102], ["N", 0.6667, 0.3333, 0.5102], ["N", 0.8333, 0.6667, 0.5102], ["N", 0.8333, 0.1667, 0.5102], ["Ga", 0.0, 0.5, 0.47], ["Ga", 0.1667, 0.8333, 0.47], ["Ga", 0.0, 0.0, 0.47], ["Ga", 0.1667, 0.3333, 0.47], ["Ga", 0.3333, 0.6667, 0.47], ["Ga", 0.3333, 0.1667, 0.47], ["Ga", 0.5, 0.5, 0.47], ["Ga", 0.6667, 0.8333, 0.47], ["Ga", 0.5, 0.0, 0.47], ["Ga", 0.6667, 0.3333, 0.47], ["Ga", 0.8333, 0.6667, 0.47], ["Ga", 0.8333, 0.1667, 0.47], ["N", 0.1667, 0.6667, 0.4569], ["N", 0.3333, 1.0, 0.4569], ["N", 0.1667, 0.1667, 0.4569], ["N", 0.3333, 0.5, 0.4569], ["N", 0.5, 0.8333, 0.4569], ["N", 0.5, 0.3333, 0.4569], ["N", 0.6667, 0.6667, 0.4569], ["N", 0.8333, 1.0, 0.4569], ["N", 0.6667, 0.1667, 0.4569], ["N", 0.8333, 0.5, 0.4569], ["N", 0.0, 0.8333, 0.4569], ["N", 1.0, 0.3333, 0.4569], ["Ga", 0.1667, 0.6667, 0.4166], ["Ga", 0.3333, 1.0, 0.4166], ["Ga", 0.1667, 0.1667, 0.4166], ["Ga", 0.3333, 0.5, 0.4166], ["Ga", 0.5, 0.8333, 0.4166], ["Ga", 0.5, 0.3333, 0.4166], ["Ga", 0.6667, 0.6667, 0.4166], ["Ga", 0.8333, 1.0, 0.4166], ["Ga", 0.6667, 0.1667, 0.4166], ["Ga", 0.8333, 0.5, 0.4166], ["Ga", 0.0, 0.8333, 0.4166], ["Ga", 1.0, 0.3333, 0.4166], ["N", 0.0, 0.5, 0.4035], ["N", 0.1667, 0.8333, 0.4035], ["N", 0.0, 0.0, 0.4035], ["N", 0.1667, 0.3333, 0.4035], ["N", 0.3333, 0.6667, 0.4035], ["N", 0.3333, 0.1667, 0.4035], ["N", 0.5, 0.5, 0.4035], ["N", 0.6667, 0.8333, 0.4035], ["N", 0.5, 0.0, 0.4035], ["N", 0.6667, 0.3333, 0.4035], ["N", 0.8333, 0.6667, 0.4035], ["N", 0.8333, 0.1667, 0.4035], ["Ga", 0.0, 0.5, 0.3632], ["Ga", 0.1667, 0.8333, 0.3632], ["Ga", 0.0, 0.0, 0.3632], ["Ga", 0.1667, 0.3333, 0.3632], ["Ga", 0.3333, 0.6667, 0.3632], ["Ga", 0.3333, 0.1667, 0.3632], ["Ga", 0.5, 0.5, 0.3632], ["Ga", 0.6667, 0.8333, 0.3632], ["Ga", 0.5, 0.0, 0.3632], ["Ga", 0.6667, 0.3333, 0.3632], ["Ga", 0.8333, 0.6667, 0.3632], ["Ga", 0.8333, 0.1667, 0.3632], ["N", 0.1667, 0.6667, 0.3501], ["N", 0.3333, 1.0, 0.3501], ["N", 0.1667, 0.1667, 0.3501], ["N", 0.3333, 0.5, 0.3501], ["N", 0.5, 0.8333, 0.3501], ["N", 0.5, 0.3333, 0.3501], ["N", 0.6667, 0.6667, 0.3501], ["N", 0.8333, 1.0, 0.3501], ["N", 0.6667, 0.1667, 0.3501], ["N", 0.8333, 0.5, 0.3501], ["N", 0.0, 0.8333, 0.3501], ["N", 1.0, 0.3333, 0.3501], ["H", 0.3333, 1.0, 0.3291], ["H", 0.1667, 0.1667, 0.3291], ["H", 0.3333, 0.5, 0.3291], ["H", 0.5, 0.8333, 0.3291], ["H", 0.6667, 0.6667, 0.3291], ["H", 0.6667, 0.1667, 0.3291], ["H", 0.8333, 0.5, 0.3291], ["H", 0.0, 0.8333, 0.3291], ["H", 1.0, 0.3333, 0.3291], ["Ga", 0.9898, 0.4991, 0.9967], ["Ga", 0.1732, 0.8413, 0.999], ["Ga", 0.0041, 0.0056, 0.0031], ["Ga", 0.169, 0.339, 0.0066], ["Ga", 0.3339, 0.6759, 0.9972], ["Ga", 0.3394, 0.1731, 0.9995], ["Ga", 0.5044, 0.507, 0.0021], ["Ga", 0.672, 0.8426, 0.0008], ["Ga", 0.5059, 0.0099, 0.9986], ["Ga", 0.6667, 0.34, 0.9997], ["Ga", 0.8368, 0.6758, 0.999], ["Ga", 0.8398, 0.1768, 0.0004], ["N", 0.1626, 0.6666, 0.0108], ["N", 0.3387, 0.0071, 0.0131], ["N", 0.1709, 0.1722, 0.0136], ["N", 0.3352, 0.5093, 0.0125], ["N", 0.5021, 0.839, 0.012], ["N", 0.502, 0.3384, 0.0148], ["N", 0.6717, 0.6764, 0.0132], ["N", 0.8374, 0.0074, 0.0145], ["N", 0.6742, 0.1768, 0.013], ["N", 0.8314, 0.5085, 0.0129], ["N", 0.0037, 0.8387, 0.0136], ["N", 0.0044, 0.3426, 0.0138], ["Ga", 0.1654, 0.6659, 0.0518], ["Ga", 0.3342, 0.0007, 0.0529], ["Ga", 0.168, 0.1662, 0.0543], ["Ga", 0.3352, 0.5034, 0.0538], ["Ga", 0.5, 0.8343, 0.0526], ["Ga", 0.5007, 0.3333, 0.0538], ["Ga", 0.6687, 0.6685, 0.0534], ["Ga", 0.8333, 0.0008, 0.054], ["Ga", 0.6672, 0.168, 0.053], ["Ga", 0.833, 0.5011, 0.0528], ["Ga", 0.0005, 0.8328, 0.0534], ["Ga", 0.9987, 0.3348, 0.054], ["N", 0.0, 0.5, 0.0665], ["N", 0.1667, 0.8333, 0.0665], ["N", 0.0, 0.0, 0.0665], ["N", 0.1667, 0.3333, 0.0665], ["N", 0.3333, 0.6667, 0.0665], ["N", 0.3333, 0.1667, 0.0665], ["N", 0.5, 0.5, 0.0665], ["N", 0.6667, 0.8333, 0.0665], ["N", 0.5, 0.0, 0.0665], ["N", 0.6667, 0.3333, 0.0665], ["N", 0.8333, 0.6667, 0.0665], ["N", 0.8333, 0.1667, 0.0665], ["Ga", 0.0, 0.5, 0.1068], ["Ga", 0.1667, 0.8333, 0.1068], ["Ga", 0.0, 0.0, 0.1068], ["Ga", 0.1667, 0.3333, 0.1068], ["Ga", 0.3333, 0.6667, 0.1068], ["Ga", 0.3333, 0.1667, 0.1068], ["Ga", 0.5, 0.5, 0.1068], ["Ga", 0.6667, 0.8333, 0.1068], ["Ga", 0.5, 0.0, 0.1068], ["Ga", 0.6667, 0.3333, 0.1068], ["Ga", 0.8333, 0.6667, 0.1068], ["Ga", 0.8333, 0.1667, 0.1068], ["N", 0.1667, 0.6667, 0.1199], ["N", 0.3333, 1.0, 0.1199], ["N", 0.1667, 0.1667, 0.1199], ["N", 0.3333, 0.5, 0.1199], ["N", 0.5, 0.8333, 0.1199], ["N", 0.5, 0.3333, 0.1199], ["N", 0.6667, 0.6667, 0.1199], ["N", 0.8333, 1.0, 0.1199], ["N", 0.6667, 0.1667, 0.1199], ["N", 0.8333, 0.5, 0.1199], ["N", 0.0, 0.8333, 0.1199], ["N", 1.0, 0.3333, 0.1199], ["Ga", 0.1667, 0.6667, 0.1602], ["Ga", 0.3333, 1.0, 0.1602], ["Ga", 0.1667, 0.1667, 0.1602], ["Ga", 0.3333, 0.5, 0.1602], ["Ga", 0.5, 0.8333, 0.1602], ["Ga", 0.5, 0.3333, 0.1602], ["Ga", 0.6667, 0.6667, 0.1602], ["Ga", 0.8333, 1.0, 0.1602], ["Ga", 0.6667, 0.1667, 0.1602], ["Ga", 0.8333, 0.5, 0.1602], ["Ga", 0.0, 0.8333, 0.1602], ["Ga", 1.0, 0.3333, 0.1602], ["N", 0.0, 0.5, 0.1733], ["N", 0.1667, 0.8333, 0.1733], ["N", 0.0, 0.0, 0.1733], ["N", 0.1667, 0.3333, 0.1733], ["N", 0.3333, 0.6667, 0.1733], ["N", 0.3333, 0.1667, 0.1733], ["N", 0.5, 0.5, 0.1733], ["N", 0.6667, 0.8333, 0.1733], ["N", 0.5, 0.0, 0.1733], ["N", 0.6667, 0.3333, 0.1733], ["N", 0.8333, 0.6667, 0.1733], ["N", 0.8333, 0.1667, 0.1733], ["Ga", 0.0, 0.5, 0.2136], ["Ga", 0.1667, 0.8333, 0.2136], ["Ga", 0.0, 0.0, 0.2136], ["Ga", 0.1667, 0.3333, 0.2136], ["Ga", 0.3333, 0.6667, 0.2136], ["Ga", 0.3333, 0.1667, 0.2136], ["Ga", 0.5, 0.5, 0.2136], ["Ga", 0.6667, 0.8333, 0.2136], ["Ga", 0.5, 0.0, 0.2136], ["Ga", 0.6667, 0.3333, 0.2136], ["Ga", 0.8333, 0.6667, 0.2136], ["Ga", 0.8333, 0.1667, 0.2136], ["N", 0.1667, 0.6667, 0.2267], ["N", 0.3333, 1.0, 0.2267], ["N", 0.1667, 0.1667, 0.2267], ["N", 0.3333, 0.5, 0.2267], ["N", 0.5, 0.8333, 0.2267], ["N", 0.5, 0.3333, 0.2267], ["N", 0.6667, 0.6667, 0.2267], ["N", 0.8333, 1.0, 0.2267], ["N", 0.6667, 0.1667, 0.2267], ["N", 0.8333, 0.5, 0.2267], ["N", 0.0, 0.8333, 0.2267], ["N", 1.0, 0.3333, 0.2267], ["H", 0.3333, 1.0, 0.2477], ["H", 0.1667, 0.1667, 0.2477], ["H", 0.3333, 0.5, 0.2477], ["H", 0.5, 0.8333, 0.2477], ["H", 0.6667, 0.6667, 0.2477], ["H", 0.6667, 0.1667, 0.2477], ["H", 0.8333, 0.5, 0.2477], ["H", 0.0, 0.8333, 0.2477], ["H", 1.0, 0.3333, 0.2477], ["O", 0.5448, 0.8453, 0.7614], ["O", 0.0252, 0.1606, 0.6585], ["Al", 0.1352, 0.7796, 0.6857], ["O", 0.8316, 0.2743, 0.8122], ["Al", 0.8103, 0.6625, 0.9265], ["Al", 0.624, 0.8629, 0.7928], ["O", 0.7248, 0.8832, 0.9633], ["O", 0.9599, 0.4432, 0.732], ["O", 0.282, 0.9277, 0.695], ["O", 0.934, 0.9594, 0.6985], ["Si", 0.8711, 0.6422, 0.6883], ["Si", 0.3359, 0.9027, 0.8882], ["O", 0.5868, 0.9278, 0.6568], ["Al", 0.032, 0.8687, 0.9495], ["Si", 0.5898, 0.0601, 0.6413], ["O", 0.5143, 0.5305, 0.8713], ["Al", 0.6036, 0.5383, 0.7226], ["Si", 0.3769, 0.7266, 0.9284], ["O", 0.0569, 0.226, 0.792], ["Al", 0.5607, 0.0549, 0.9292], ["O", 0.6557, 0.1185, 0.858], ["Si", 0.0355, 0.1575, 0.6264], ["Si", 0.5021, 0.3359, 0.6229], ["O", 0.9305, 0.1043, 0.8427], ["Si", 0.9276, 0.4367, 0.8046], ["Si", 0.153, 0.3865, 0.7832], ["O", 0.8556, 0.4865, 0.7817], ["O", 0.4633, 0.4636, 0.6136], ["O", 0.8373, 0.9966, 0.9202], ["Al", 0.5001, 0.54, 0.9066], ["Al", 0.3143, 0.6452, 0.6853], ["O", 0.175, 0.8756, 0.9628], ["O", 0.1596, 0.3932, 0.75], ["O", 0.0205, 0.0061, 0.6156], ["O", 0.8703, 0.7179, 0.961], ["O", 0.9882, 0.9194, 0.8616], ["O", 0.2843, 0.3803, 0.6639], ["Si", 0.5146, 0.013, 0.8404], ["Al", 0.778, 0.3785, 0.9395], ["O", 0.5143, 0.5076, 0.9652], ["O", 0.8326, 0.7145, 0.6125], ["O", 0.6286, 0.3479, 0.9616], ["Al", 0.852, 0.4889, 0.7472], ["O", 0.523, 0.3566, 0.655], ["Si", 0.5848, 0.788, 0.6467], ["O", 0.5354, 0.1777, 0.6961], ["O", 0.1965, 0.6844, 0.6659], ["O", 0.0217, 0.9883, 0.807], ["O", 0.9977, 0.6814, 0.7097], ["O", 0.4345, 0.6471, 0.6581], ["O", 0.6706, 0.6889, 0.9167], ["O", 0.4831, 0.3969, 0.8262], ["O", 0.3688, 0.1925, 0.6126], ["O", 0.3042, 0.148, 0.6738], ["O", 0.4345, 0.0883, 0.8276], ["Si", 0.3932, 0.0701, 0.6801], ["Si", 0.9706, 0.0614, 0.7841], ["Al", 0.6786, 0.8435, 0.9267], ["O", 0.6724, 0.864, 0.7141], ["Si", 0.4874, 0.3609, 0.9517], ["O", 0.5823, 0.7015, 0.8066], ["Si", 0.0401, 0.0479, 0.839], ["O", 0.0039, 0.0064, 0.9626], ["Al", 0.6131, 0.3478, 0.6837], ["O", 0.12, 0.7778, 0.6164], ["O", 0.1806, 0.4821, 0.6997], ["O", 0.4828, 0.3965, 0.7017], ["O", 0.2091, 0.1526, 0.8432], ["O", 0.5896, 0.0315, 0.609], ["Al", 0.9872, 0.8131, 0.6287], ["O", 0.5324, 0.6226, 0.7388], ["O", 0.8227, 0.3912, 0.8729], ["Si", 0.5797, 0.4527, 0.8551], ["O", 0.983, 0.2437, 0.709], ["O", 0.5333, 0.2929, 0.866], ["O", 0.7233, 0.8054, 0.6624], ["O", 0.9959, 0.0478, 0.7522], ["Al", 0.0286, 0.1093, 0.7185], ["O", 0.7571, 0.6844, 0.7019], ["Si", 0.5314, 0.7679, 0.733], ["O", 0.7837, 0.4854, 0.6781], ["Si", 0.3305, 0.2942, 0.686], ["O", 0.9638, 0.5413, 0.8305], ["O", 0.7883, 0.507, 0.9184], ["O", 0.6005, 0.9704, 0.8183], ["Si", 0.7757, 0.8451, 0.6941], ["O", 0.5333, 0.0489, 0.9632], ["O", 0.4554, 0.0472, 0.9017], ["Al", 0.1189, 0.585, 0.6344], ["O", 0.285, 0.7712, 0.9092], ["O", 0.6978, 0.223, 0.9179], ["O", 0.9736, 0.8225, 0.9144], ["O", 0.4419, 0.0444, 0.6502], ["O", 0.5886, 0.767, 0.6144], ["O", 0.8051, 0.0073, 0.7924], ["Si", 0.8779, 0.5352, 0.8574], ["O", 0.7039, 0.4692, 0.7328], ["Al", 0.4657, 0.5308, 0.8087], ["Si", 0.0692, 0.3971, 0.7248], ["O", 0.0433, 0.4099, 0.6539], ["O", 0.9073, 0.4247, 0.9641], ["O", 0.4015, 0.8833, 0.8595], ["O", 0.7413, 0.5486, 0.8484], ["O", 0.9808, 0.7593, 0.6643], ["O", 0.3079, 0.4501, 0.7943], ["O", 0.4806, 0.3845, 0.9195], ["O", 0.3371, 0.7009, 0.9602], ["O", 0.1993, 0.239, 0.7069], ["Al", 0.6655, 0.2462, 0.8816], ["O", 0.9618, 0.4751, 0.6139], ["O", 0.5387, 0.8735, 0.9239], ["O", 0.6486, 0.3683, 0.6097], ["O", 0.0817, 0.4734, 0.7937], ["O", 0.9777, 0.6769, 0.8743], ["O", 0.8906, 0.1683, 0.9649], ["Al", 0.7974, 0.1142, 0.8248], ["O", 0.7247, 0.2114, 0.6489], ["O", 0.3506, 0.2248, 0.9637], ["O", 0.1727, 0.3014, 0.6138], ["O", 0.2616, 0.5832, 0.6153], ["O", 0.4013, 0.7393, 0.7136], ["O", 0.9035, 0.1799, 0.6139], ["Al", 0.0997, 0.3191, 0.6774], ["Si", 0.8733, 0.0292, 0.9522], ["Al", 0.8881, 0.3148, 0.6344], ["O", 0.3918, 0.6035, 0.9152], ["Al", 0.3325, 0.4823, 0.6325], ["O", 0.203, 0.9227, 0.8829], ["Si", 0.0352, 0.8369, 0.882], ["Al", 0.3838, 0.2035, 0.8396]]}, "structure_after_r2scan": {"lattice_angstrom": [[9.567, 5.524, 0.0], [-9.567, 5.524, 0.0], [0.0, 0.0, 48.644]], "sites_fractional": [["Ga", 0.9925, 0.4935, 0.5754], ["Ga", 0.1635, 0.8226, 0.5786], ["Ga", 0.9988, 0.9914, 0.5762], ["Ga", 0.1668, 0.3281, 0.576], ["Ga", 0.3265, 0.6558, 0.5783], ["Ga", 0.3352, 0.1647, 0.5766], ["Ga", 0.4978, 0.4954, 0.5748], ["Ga", 0.6567, 0.8215, 0.5796], ["Ga", 0.506, 0.0005, 0.5765], ["Ga", 0.6656, 0.3345, 0.573], ["Ga", 0.8291, 0.6625, 0.5775], ["Ga", 0.833, 0.1595, 0.5767], ["N", 0.1643, 0.6597, 0.5642], ["N", 0.3323, 0.9929, 0.5655], ["N", 0.1646, 0.16, 0.5635], ["N", 0.3307, 0.4954, 0.5634], ["N", 0.4929, 0.8248, 0.5646], ["N", 0.4955, 0.3303, 0.5609], ["N", 0.6629, 0.6625, 0.5636], ["N", 0.8275, 0.9892, 0.5654], ["N", 0.6727, 0.1691, 0.5624], ["N", 0.8341, 0.5023, 0.562], ["N", 0.0029, 0.8299, 0.5636], ["N", 0.9998, 0.3288, 0.5634], ["Ga", 0.167, 0.6664, 0.5238], ["Ga", 0.3329, 0.9987, 0.5243], ["Ga", 0.1668, 0.1659, 0.5234], ["Ga", 0.333, 0.4999, 0.5233], ["Ga", 0.4989, 0.8315, 0.5242], ["Ga", 0.499, 0.3332, 0.5221], ["Ga", 0.6667, 0.6667, 0.5237], ["Ga", 0.8318, 0.9978, 0.5242], ["Ga", 0.6679, 0.1672, 0.5228], ["Ga", 0.8339, 0.5015, 0.5228], ["Ga", 0.0008, 0.8328, 0.5237], ["Ga", 0.0, 0.3329, 0.5234], ["N", 0.0, 0.5, 0.5102], ["N", 0.1667, 0.8333, 0.5102], ["N", 0.0, 0.0, 0.5102], ["N", 0.1667, 0.3333, 0.5102], ["N", 0.3333, 0.6667, 0.5102], ["N", 0.3333, 0.1667, 0.5102], ["N", 0.5, 0.5, 0.5102], ["N", 0.6667, 0.8333, 0.5102], ["N", 0.5, 0.0, 0.5102], ["N", 0.6667, 0.3333, 0.5102], ["N", 0.8333, 0.6667, 0.5102], ["N", 0.8333, 0.1667, 0.5102], ["Ga", 0.0, 0.5, 0.47], ["Ga", 0.1667, 0.8333, 0.47], ["Ga", 0.0, 0.0, 0.47], ["Ga", 0.1667, 0.3333, 0.47], ["Ga", 0.3333, 0.6667, 0.47], ["Ga", 0.3333, 0.1667, 0.47], ["Ga", 0.5, 0.5, 0.47], ["Ga", 0.6667, 0.8333, 0.47], ["Ga", 0.5, 0.0, 0.47], ["Ga", 0.6667, 0.3333, 0.47], ["Ga", 0.8333, 0.6667, 0.47], ["Ga", 0.8333, 0.1667, 0.47], ["N", 0.1667, 0.6667, 0.4569], ["N", 0.3333, 1.0, 0.4569], ["N", 0.1667, 0.1667, 0.4569], ["N", 0.3333, 0.5, 0.4569], ["N", 0.5, 0.8333, 0.4569], ["N", 0.5, 0.3333, 0.4569], ["N", 0.6667, 0.6667, 0.4569], ["N", 0.8333, 1.0, 0.4569], ["N", 0.6667, 0.1667, 0.4569], ["N", 0.8333, 0.5, 0.4569], ["N", 0.0, 0.8333, 0.4569], ["N", 1.0, 0.3333, 0.4569], ["Ga", 0.1667, 0.6667, 0.4166], ["Ga", 0.3333, 1.0, 0.4166], ["Ga", 0.1667, 0.1667, 0.4166], ["Ga", 0.3333, 0.5, 0.4166], ["Ga", 0.5, 0.8333, 0.4166], ["Ga", 0.5, 0.3333, 0.4166], ["Ga", 0.6667, 0.6667, 0.4166], ["Ga", 0.8333, 1.0, 0.4166], ["Ga", 0.6667, 0.1667, 0.4166], ["Ga", 0.8333, 0.5, 0.4166], ["Ga", 0.0, 0.8333, 0.4166], ["Ga", 1.0, 0.3333, 0.4166], ["N", 0.0, 0.5, 0.4035], ["N", 0.1667, 0.8333, 0.4035], ["N", 0.0, 0.0, 0.4035], ["N", 0.1667, 0.3333, 0.4035], ["N", 0.3333, 0.6667, 0.4035], ["N", 0.3333, 0.1667, 0.4035], ["N", 0.5, 0.5, 0.4035], ["N", 0.6667, 0.8333, 0.4035], ["N", 0.5, 0.0, 0.4035], ["N", 0.6667, 0.3333, 0.4035], ["N", 0.8333, 0.6667, 0.4035], ["N", 0.8333, 0.1667, 0.4035], ["Ga", 0.0, 0.5, 0.3632], ["Ga", 0.1667, 0.8333, 0.3632], ["Ga", 0.0, 0.0, 0.3632], ["Ga", 0.1667, 0.3333, 0.3632], ["Ga", 0.3333, 0.6667, 0.3632], ["Ga", 0.3333, 0.1667, 0.3632], ["Ga", 0.5, 0.5, 0.3632], ["Ga", 0.6667, 0.8333, 0.3632], ["Ga", 0.5, 0.0, 0.3632], ["Ga", 0.6667, 0.3333, 0.3632], ["Ga", 0.8333, 0.6667, 0.3632], ["Ga", 0.8333, 0.1667, 0.3632], ["N", 0.1667, 0.6667, 0.3501], ["N", 0.3333, 1.0, 0.3501], ["N", 0.1667, 0.1667, 0.3501], ["N", 0.3333, 0.5, 0.3501], ["N", 0.5, 0.8333, 0.3501], ["N", 0.5, 0.3333, 0.3501], ["N", 0.6667, 0.6667, 0.3501], ["N", 0.8333, 1.0, 0.3501], ["N", 0.6667, 0.1667, 0.3501], ["N", 0.8333, 0.5, 0.3501], ["N", 0.0, 0.8333, 0.3501], ["N", 1.0, 0.3333, 0.3501], ["H", 0.3333, 1.0, 0.3291], ["H", 0.1667, 0.1667, 0.3291], ["H", 0.3333, 0.5, 0.3291], ["H", 0.5, 0.8333, 0.3291], ["H", 0.6667, 0.6667, 0.3291], ["H", 0.6667, 0.1667, 0.3291], ["H", 0.8333, 0.5, 0.3291], ["H", 0.0, 0.8333, 0.3291], ["H", 1.0, 0.3333, 0.3291], ["Ga", 0.9876, 0.4942, 0.9971], ["Ga", 0.1723, 0.8381, 0.999], ["Ga", 0.0025, 0.0026, 0.0028], ["Ga", 0.169, 0.3364, 0.0062], ["Ga", 0.3325, 0.6714, 0.9976], ["Ga", 0.3378, 0.1695, 0.0001], ["Ga", 0.5039, 0.5029, 0.0018], ["Ga", 0.6701, 0.8391, 0.001], ["Ga", 0.5041, 0.0056, 0.9994], ["Ga", 0.6667, 0.3365, 1.0], ["Ga", 0.836, 0.6728, 0.9993], ["Ga", 0.8389, 0.1742, 0.9998], ["N", 0.1612, 0.6632, 0.0109], ["N", 0.3372, 0.0036, 0.0134], ["N", 0.1692, 0.169, 0.0137], ["N", 0.3355, 0.506, 0.0127], ["N", 0.5004, 0.8346, 0.0124], ["N", 0.5016, 0.3353, 0.0149], ["N", 0.6704, 0.6729, 0.0131], ["N", 0.8364, 0.0047, 0.0143], ["N", 0.6734, 0.1733, 0.013], ["N", 0.8305, 0.506, 0.0131], ["N", 0.0028, 0.8365, 0.0136], ["N", 0.0038, 0.3386, 0.0137], ["Ga", 0.1651, 0.6656, 0.0518], ["Ga", 0.3339, 0.0003, 0.0531], ["Ga", 0.1675, 0.1659, 0.0543], ["Ga", 0.3351, 0.5029, 0.0537], ["Ga", 0.4998, 0.8337, 0.0528], ["Ga", 0.5007, 0.3331, 0.0539], ["Ga", 0.6684, 0.668, 0.0533], ["Ga", 0.8333, 0.0006, 0.0538], ["Ga", 0.6673, 0.1677, 0.053], ["Ga", 0.8327, 0.5008, 0.0529], ["Ga", 0.0003, 0.8326, 0.0534], ["Ga", 0.9987, 0.3343, 0.0538], ["N", 0.0, 0.5, 0.0665], ["N", 0.1667, 0.8333, 0.0665], ["N", 0.0, 0.0, 0.0665], ["N", 0.1667, 0.3333, 0.0665], ["N", 0.3333, 0.6667, 0.0665], ["N", 0.3333, 0.1667, 0.0665], ["N", 0.5, 0.5, 0.0665], ["N", 0.6667, 0.8333, 0.0665], ["N", 0.5, 0.0, 0.0665], ["N", 0.6667, 0.3333, 0.0665], ["N", 0.8333, 0.6667, 0.0665], ["N", 0.8333, 0.1667, 0.0665], ["Ga", 0.0, 0.5, 0.1068], ["Ga", 0.1667, 0.8333, 0.1068], ["Ga", 0.0, 0.0, 0.1068], ["Ga", 0.1667, 0.3333, 0.1068], ["Ga", 0.3333, 0.6667, 0.1068], ["Ga", 0.3333, 0.1667, 0.1068], ["Ga", 0.5, 0.5, 0.1068], ["Ga", 0.6667, 0.8333, 0.1068], ["Ga", 0.5, 0.0, 0.1068], ["Ga", 0.6667, 0.3333, 0.1068], ["Ga", 0.8333, 0.6667, 0.1068], ["Ga", 0.8333, 0.1667, 0.1068], ["N", 0.1667, 0.6667, 0.1199], ["N", 0.3333, 1.0, 0.1199], ["N", 0.1667, 0.1667, 0.1199], ["N", 0.3333, 0.5, 0.1199], ["N", 0.5, 0.8333, 0.1199], ["N", 0.5, 0.3333, 0.1199], ["N", 0.6667, 0.6667, 0.1199], ["N", 0.8333, 1.0, 0.1199], ["N", 0.6667, 0.1667, 0.1199], ["N", 0.8333, 0.5, 0.1199], ["N", 0.0, 0.8333, 0.1199], ["N", 1.0, 0.3333, 0.1199], ["Ga", 0.1667, 0.6667, 0.1602], ["Ga", 0.3333, 1.0, 0.1602], ["Ga", 0.1667, 0.1667, 0.1602], ["Ga", 0.3333, 0.5, 0.1602], ["Ga", 0.5, 0.8333, 0.1602], ["Ga", 0.5, 0.3333, 0.1602], ["Ga", 0.6667, 0.6667, 0.1602], ["Ga", 0.8333, 1.0, 0.1602], ["Ga", 0.6667, 0.1667, 0.1602], ["Ga", 0.8333, 0.5, 0.1602], ["Ga", 0.0, 0.8333, 0.1602], ["Ga", 1.0, 0.3333, 0.1602], ["N", 0.0, 0.5, 0.1733], ["N", 0.1667, 0.8333, 0.1733], ["N", 0.0, 0.0, 0.1733], ["N", 0.1667, 0.3333, 0.1733], ["N", 0.3333, 0.6667, 0.1733], ["N", 0.3333, 0.1667, 0.1733], ["N", 0.5, 0.5, 0.1733], ["N", 0.6667, 0.8333, 0.1733], ["N", 0.5, 0.0, 0.1733], ["N", 0.6667, 0.3333, 0.1733], ["N", 0.8333, 0.6667, 0.1733], ["N", 0.8333, 0.1667, 0.1733], ["Ga", 0.0, 0.5, 0.2136], ["Ga", 0.1667, 0.8333, 0.2136], ["Ga", 0.0, 0.0, 0.2136], ["Ga", 0.1667, 0.3333, 0.2136], ["Ga", 0.3333, 0.6667, 0.2136], ["Ga", 0.3333, 0.1667, 0.2136], ["Ga", 0.5, 0.5, 0.2136], ["Ga", 0.6667, 0.8333, 0.2136], ["Ga", 0.5, 0.0, 0.2136], ["Ga", 0.6667, 0.3333, 0.2136], ["Ga", 0.8333, 0.6667, 0.2136], ["Ga", 0.8333, 0.1667, 0.2136], ["N", 0.1667, 0.6667, 0.2267], ["N", 0.3333, 1.0, 0.2267], ["N", 0.1667, 0.1667, 0.2267], ["N", 0.3333, 0.5, 0.2267], ["N", 0.5, 0.8333, 0.2267], ["N", 0.5, 0.3333, 0.2267], ["N", 0.6667, 0.6667, 0.2267], ["N", 0.8333, 1.0, 0.2267], ["N", 0.6667, 0.1667, 0.2267], ["N", 0.8333, 0.5, 0.2267], ["N", 0.0, 0.8333, 0.2267], ["N", 1.0, 0.3333, 0.2267], ["H", 0.3333, 1.0, 0.2477], ["H", 0.1667, 0.1667, 0.2477], ["H", 0.3333, 0.5, 0.2477], ["H", 0.5, 0.8333, 0.2477], ["H", 0.6667, 0.6667, 0.2477], ["H", 0.6667, 0.1667, 0.2477], ["H", 0.8333, 0.5, 0.2477], ["H", 0.0, 0.8333, 0.2477], ["H", 1.0, 0.3333, 0.2477], ["O", 0.5516, 0.8393, 0.7625], ["O", 0.0299, 0.1673, 0.6591], ["Al", 0.1476, 0.7847, 0.6857], ["O", 0.8345, 0.2495, 0.8162], ["Al", 0.8094, 0.6481, 0.9271], ["Al", 0.628, 0.845, 0.7938], ["O", 0.7223, 0.8713, 0.9634], ["O", 0.9573, 0.4308, 0.7344], ["O", 0.287, 0.9389, 0.6945], ["O", 0.9449, 0.9608, 0.6983], ["Si", 0.8852, 0.6427, 0.6903], ["Si", 0.3317, 0.8783, 0.8887], ["O", 0.5979, 0.9311, 0.6571], ["Al", 0.0304, 0.8605, 0.9493], ["Si", 0.5966, 0.0607, 0.6414], ["O", 0.5145, 0.5114, 0.8716], ["Al", 0.6139, 0.5386, 0.7238], ["Si", 0.3715, 0.7044, 0.9287], ["O", 0.0607, 0.212, 0.7923], ["Al", 0.5533, 0.0339, 0.9299], ["O", 0.6534, 0.0925, 0.8604], ["Si", 0.0404, 0.1597, 0.627], ["Si", 0.5131, 0.3427, 0.6227], ["O", 0.934, 0.0804, 0.844], ["Si", 0.9243, 0.4103, 0.8078], ["Si", 0.1551, 0.3743, 0.7847], ["O", 0.838, 0.446, 0.7856], ["O", 0.4664, 0.4653, 0.6138], ["O", 0.831, 0.9812, 0.92], ["Al", 0.4994, 0.5228, 0.9068], ["Al", 0.3218, 0.647, 0.6861], ["O", 0.1732, 0.8674, 0.9627], ["O", 0.1675, 0.3932, 0.7515], ["O", 0.0245, 0.0077, 0.6163], ["O", 0.8699, 0.7095, 0.9612], ["O", 0.9866, 0.8911, 0.8605], ["O", 0.2858, 0.3834, 0.6667], ["Si", 0.5156, 0.9891, 0.8419], ["Al", 0.7701, 0.3595, 0.9402], ["O", 0.5139, 0.4955, 0.965], ["O", 0.8389, 0.7134, 0.6127], ["O", 0.6209, 0.3297, 0.9621], ["Al", 0.8387, 0.4565, 0.7514], ["O", 0.5466, 0.3723, 0.654], ["Si", 0.5937, 0.7893, 0.6475], ["O", 0.5446, 0.1827, 0.6956], ["O", 0.2095, 0.6901, 0.6659], ["O", 0.0281, 0.9734, 0.8068], ["O", 0.0175, 0.6852, 0.7099], ["O", 0.4419, 0.6482, 0.6586], ["O", 0.6687, 0.673, 0.9172], ["O", 0.4839, 0.375, 0.8269], ["O", 0.3809, 0.1973, 0.6127], ["O", 0.3212, 0.1644, 0.6722], ["O", 0.438, 0.0663, 0.8288], ["Si", 0.4018, 0.0784, 0.6795], ["Si", 0.9739, 0.0473, 0.7846], ["Al", 0.6747, 0.8267, 0.927], ["O", 0.6835, 0.8635, 0.7153], ["Si", 0.4829, 0.3464, 0.9519], ["O", 0.5868, 0.6815, 0.8066], ["Si", 0.0436, 0.0254, 0.8393], ["O", 0.0008, 0.9977, 0.9623], ["Al", 0.6213, 0.3522, 0.6832], ["O", 0.1238, 0.7723, 0.6168], ["O", 0.1825, 0.4867, 0.7011], ["O", 0.4947, 0.4016, 0.7016], ["O", 0.2117, 0.129, 0.8443], ["O", 0.5943, 0.0303, 0.6091], ["Al", 0.9908, 0.8085, 0.6296], ["O", 0.5351, 0.6194, 0.7383], ["O", 0.8215, 0.3683, 0.8753], ["Si", 0.5788, 0.4304, 0.8561], ["O", 0.0003, 0.2453, 0.7096], ["O", 0.5321, 0.2709, 0.8672], ["O", 0.7292, 0.8024, 0.6637], ["O", 0.9949, 0.0355, 0.7524], ["Al", 0.0404, 0.1066, 0.7196], ["O", 0.771, 0.6855, 0.7035], ["Si", 0.5395, 0.7673, 0.7335], ["O", 0.7958, 0.4843, 0.6811], ["Si", 0.3347, 0.2965, 0.6888], ["O", 0.9643, 0.5189, 0.833], ["O", 0.7839, 0.4908, 0.9197], ["O", 0.6031, 0.9464, 0.8203], ["Si", 0.7863, 0.8439, 0.6952], ["O", 0.5266, 0.0273, 0.9637], ["O", 0.4481, 0.0232, 0.9025], ["Al", 0.1268, 0.5951, 0.6339], ["O", 0.2778, 0.7463, 0.9096], ["O", 0.6907, 0.2024, 0.9191], ["O", 0.9717, 0.8077, 0.9145], ["O", 0.4482, 0.0444, 0.6501], ["O", 0.5984, 0.7697, 0.6151], ["O", 0.8088, 0.9893, 0.794], ["Si", 0.8766, 0.5116, 0.8596], ["O", 0.7091, 0.4702, 0.7366], ["Al", 0.4681, 0.5121, 0.81], ["Si", 0.0755, 0.3966, 0.7266], ["O", 0.0467, 0.4181, 0.6541], ["O", 0.8958, 0.4072, 0.9658], ["O", 0.4004, 0.8581, 0.8605], ["O", 0.741, 0.5251, 0.8499], ["O", 0.9876, 0.7576, 0.6648], ["O", 0.3082, 0.4368, 0.7968], ["O", 0.4764, 0.3661, 0.9196], ["O", 0.3296, 0.6788, 0.9604], ["O", 0.218, 0.2283, 0.7121], ["Al", 0.6631, 0.2236, 0.8827], ["O", 0.9689, 0.4783, 0.6133], ["O", 0.5322, 0.8526, 0.9245], ["O", 0.6579, 0.3766, 0.6083], ["O", 0.0779, 0.4546, 0.7956], ["O", 0.9753, 0.6527, 0.8767], ["O", 0.8839, 0.1564, 0.9643], ["Al", 0.7984, 0.0875, 0.8269], ["O", 0.7305, 0.214, 0.6482], ["O", 0.3441, 0.2137, 0.9641], ["O", 0.1786, 0.3031, 0.6146], ["O", 0.268, 0.5851, 0.6158], ["O", 0.4122, 0.7452, 0.7137], ["O", 0.9102, 0.1836, 0.614], ["Al", 0.0985, 0.3272, 0.6772], ["Si", 0.8687, 0.0178, 0.9518], ["Al", 0.8941, 0.3201, 0.6341], ["O", 0.388, 0.582, 0.9156], ["Al", 0.3394, 0.4847, 0.634], ["O", 0.2004, 0.8996, 0.8829], ["Si", 0.0333, 0.8144, 0.8823], ["Al", 0.3861, 0.1811, 0.8404]]}, "definitions": "The barrier for holes is the channel's valence edge less the insulator's, and that for electrons is the insulator's conduction edge less the channel's. By our own rule, the glass's valence edge passes over one filled level for every 20 anions, which in oxides usually puts it 0.2 to 0.7 eV under the highest, and with nitrogen can put it further. Its conduction edge passes over up to as many empty levels that are spread over fewer than ten atoms.", "run_times": ["r²SCAN and HSE06 on the channel's crystal (4 atoms): 11 s on 16 vCPUs (Intel Xeon).", "melt, quench and vibrations of the glass with PET-MAD, 6 runs (121 atoms): 1,973 to 2,787 s each on 4 vCPUs (AMD EPYC).", "r²SCAN relaxation of the glass in the DFT code, 6 runs (121 atoms): 88 to 274 s each on 16 vCPUs (AMD EPYC).", "levels of the glass in the DFT code, once with HSE06 and twice with dielectric-dependent PBE0, 6 runs (121 atoms): 221 to 248 s each on 16 vCPUs (AMD EPYC).", "melt and quench of the insulator on the channel with PET-MAD, 10 runs (298 atoms): 696 to 2,101 s each on 16 vCPUs (AMD EPYC, Intel Xeon).", "r²SCAN relaxation of the stack in the DFT code, 10 runs (388 atoms): 343 to 604 s each on 16 vCPUs (AMD EPYC, Intel Xeon)."]}